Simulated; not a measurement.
{"formula": "GaAlTe2", "space_group": "P-6m2", "property": "Seebeck coefficient against doping and temperature", "of": {"carriers": "electrons"}, "method": {"name": "Boltzmann equation at a constant relaxation time, on r²SCAN's bands with spin–orbit coupling and without rVV10", "program": "The DFT code and BoltzTraP2 26.3.1", "known_error": "In our tests on 18 doped crystals with gaps under 1 eV in r²SCAN, it missed 76 measured coefficients by 24 μV/K in the median, and nine in ten by under 100. Our checks add no k-points between the lines that a note describes, so a value can occasionally be off by several times what they show, above all where many bands cross near an edge, as in a supercell."}, "notes": ["Each mass is that of one parabolic band with as many electrons and the same conductivity or Seebeck coefficient. Those are of the electrons alone, and count the undoped crystal's own among them.", "The values without an axis are for grains of all orientations side by side.", "While one sign of carrier conducts, the coefficient depends on how the relaxation time changes with energy, and not on its length. The second set of values has scattering in proportion to the density of states, which in doped crystals missed measurements by more, nearly always falling short, and sometimes had the wrong sign.", "Doping only moves the Fermi level in the static crystal's bands, which is crude at 10²¹ per cm³. Phonon drag and polarons are left out, and whether the crystal can be so doped or so heated isn't calculated.", "The remaining notes are on the crystal's structure and ground state.", "Without spin–orbit coupling, a narrow gap in r²SCAN+rVV10 of a compound of Sb, Te, Hg or Tl can be too wide as well as too narrow."], "caution": "Some of these results are doubtful; see the notes after them.", "values": {"net_doping_per_cm3": [1e+18, 1e+19, 1e+20, 1e+21], "seebeck_coefficient_microvolt_per_K": {"300 K": [-506, -308, -126, -29], "600 K": [-578, -381, -188, -60], "900 K": [-356, -422, -232, -92]}, "seebeck_coefficient_with_scattering_by_density_of_states_microvolt_per_K": {"300 K": [-469, -273, -103, 20], "600 K": [-546, -353, -164, 9], "900 K": [-88, -379, -196, -13]}, "seebeck_coefficient_by_axis_microvolt_per_K": {"a": {"300 K": [-510, -313, -130, -26], "600 K": [-583, -385, -190, -56], "900 K": [-514, -427, -233, -89]}, "c": {"300 K": [-475, -277, -84, -73], "600 K": [-529, -342, -151, -102], "900 K": [279, -360, -217, -125]}}, "conductivity_over_relaxation_time_1e18_per_ohm_m_s": {"300 K": [0.064, 0.64, 6.4, 47], "600 K": [0.062, 0.62, 6.0, 46], "900 K": [0.092, 0.58, 5.7, 45]}, "conductivity_over_relaxation_time_by_axis_1e18_per_ohm_m_s": {"a": {"300 K": [0.085, 0.85, 8.7, 65], "600 K": [0.085, 0.85, 8.4, 64], "900 K": [0.11, 0.81, 7.9, 62]}, "c": {"300 K": [0.023, 0.22, 1.8, 9.7], "600 K": [0.016, 0.16, 1.3, 10], "900 K": [0.055, 0.13, 1.2, 10]}}, "undoped_seebeck_coefficient_microvolt_per_K": {"600 K": 34, "900 K": 6}, "undoped_seebeck_coefficient_with_scattering_by_density_of_states_microvolt_per_K": {"600 K": 417, "900 K": 257}, "undoped_seebeck_coefficient_by_axis_microvolt_per_K": {"a": {"600 K": -439, "900 K": -330}, "c": {"600 K": 645, "900 K": 477}}, "undoped_conductivity_over_relaxation_time_1e18_per_ohm_m_s": {"600 K": 0.0036, "900 K": 0.073}, "undoped_conductivity_over_relaxation_time_by_axis_1e18_per_ohm_m_s": {"a": {"600 K": 0.003, "900 K": 0.064}, "c": {"600 K": 0.0047, "900 K": 0.091}}, "undoped_carriers_of_each_sign_per_cm3": {"600 K": 2.6e+16, "900 K": 5.8e+17}, "fermi_level_above_the_conduction_band_bottom_eV": {"300 K": [-0.09, -0.03, 0.06, 0.36], "600 K": [-0.23, -0.11, 0.03, 0.34], "900 K": [-0.37, -0.21, -0.01, 0.32]}, "conductivity_mass_in_electron_masses": {"300 K": [0.44, 0.44, 0.44, 0.6], "600 K": [0.46, 0.46, 0.47, 0.61], "900 K": [0.49, 0.49, 0.5, 0.63]}, "seebeck_mass_in_electron_masses": {"300 K": [1.1, 1.1, 1.0, 0.98], "600 K": [0.97, 0.97, 0.93, 1.0], "900 K": [0.92, 0.92, 0.91, 1.1]}, "highest_power_factor_over_relaxation_time_1e10_W_per_m_K2_s": {"300 K": 10, "600 K": 22, "900 K": 38}, "doping_at_that_power_factor_per_cm3": {"300 K": 7e+19, "600 K": 1e+20, "900 K": 1e+21}, "seebeck_coefficient_at_that_power_factor_microvolt_per_K": {"300 K": -150, "600 K": -163, "900 K": -92}, "with_a_coefficient_of_at_least_100_microvolt_per_K": {"highest_power_factor_over_relaxation_time_1e10_W_per_m_K2_s": {"900 K": null}, "doping_at_that_power_factor_per_cm3": {"900 K": null}, "seebeck_coefficient_at_that_power_factor_microvolt_per_K": {"900 K": null}}, "gap_of_these_bands_eV": 0.77}, "structure": {"cell": {"a": 4.076, "c": 17.142}, "sites": [["Ga", "2g", 0, 0, 0.0708], ["Al", "2h", "1/3", "2/3", 0.4253], ["Te", "2g", 0, 0, 0.3513], ["Te", "2i", "2/3", "1/3", 0.144]], "relaxed_in": "r²SCAN+rVV10", "starting_structure": "a calculated one, made by putting other elements into a structure from the Materials Project or the Crystallography Open Database and relaxing it with the learned potential PET-OMat"}, "ground_state": {"method": "r²SCAN+rVV10", "program": "dft", "energy_above_hull_meV_per_atom": 14, "magnetic_order": "none"}, "notes_on_the_results": {"notes": ["The undoped crystal's own electrons and holes change the coefficient by 10 μV/K or more up to 10¹⁸ per cm³ at 900 K, and the second set's often at heavier doping and lower temperature too. Those values hang on the gap, and on giving electrons and holes the same relaxation time. r²SCAN usually makes a gap too narrow. HSE06 gives these bands a gap of 1.10 eV.", "The bands have a gap of 0.77 eV, against a gap of 0.85 eV without spin–orbit coupling.", "The sums count the calculated bands' states within 1.2 eV of the band edges, with BoltzTraP2's limit on the Fermi function's argument (fd._FD_XMAX) set to 60. For the second set, our script finds the mean squared velocity at each energy in bins of 0.005 meV, on up to eight randomly shifted k-meshes.", "BoltzTraP2 interpolated the bands from 193 k-points that symmetry leaves distinct, and misses further points near the edges by about 2 meV. The crystal's lattice planes lie up to 17.1 Å apart, so each k-point near a band edge was put on a line of 12 across the zone, at right angles to those planes. As a check, the sums were repeated with lines of half as many, and with a Fourier series that is smoother from one line to the next, each time with other random shifts. That changes the given tables of Seebeck coefficients and conductivities by 5% or less, with a coefficient's size taken as at least 86 μV/K and at most 500. Any that it changes by over 5%, or doesn't give, is null, as is an axis's coefficient wherever its conductivity is. So is any mass or power factor that rests on one, or itself changes by over 10%, or whose best doping isn't settled.", "The undoped values hang on the gap, and the coefficient above all on the assumption that electrons and holes have the same relaxation time. At 600 K they hold only for a perfect crystal, since a real one's defects can outnumber so few carriers. At 300 K so few carriers cross the gap that they aren't given.", "The highest power factor is sought among the dopings of 10¹⁷ to 10²¹ per cm³ that give the coefficient the carriers' own sign, and leave the Fermi level within 0.5 eV of the gap. At 900 K it is still rising at one of those limits. At 900 K its coefficient is under 100 μV/K in size, so the carriers' own conduction of heat would leave a poor thermoelectric.", "The remaining notes are on the crystal's structure and ground state.", "The crystal lies 14 meV per atom above another structure of this formula, one from our own calculations in space group Cm."]}, "run_times": {"this_property": ["r²SCAN single point, 2 runs (8 atoms): 11 s (72 k-points) and 16 s (243 k-points) on 4 vCPUs (AMD EPYC).", "r²SCAN single point with band energies, 2 runs (8 atoms, 128 k-points): 17 s (bands at 18 k-points) and 32 s (bands at 79 k-points) on 4 vCPUs (AMD EPYC).", "r²SCAN+SOC single point with band energies, 3 runs (8 atoms, 98 k-points): from 13 s (bands at 24 k-points) to 22 s (bands at 68 k-points) on 16 vCPUs (AMD EPYC), summing to 56 s.", "r²SCAN+SOC single point with band energies (8 atoms, 98 k-points, bands at 96 k-points): 3.8 min on 4 vCPUs (Intel Xeon).", "BoltzTraP2, band interpolation and Boltzmann transport, 3 runs (8 atoms, 18 bands): from 19 s to 23 s (both of those: 193 irreducible k-points) on 4 vCPUs (AMD EPYC), summing to 62 s.", "Together these used 39 vCPU-minutes."]}}